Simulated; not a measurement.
{"formula": "CsLa(SO4)2", "space_group": "P2_1/c", "property": "surface energy and band edges", "of": {"face": "(1 0 -2)", "termination": "2 O, with O at 0.60 Å beneath it as cut"}, "method": {"name": "r²SCAN on a slab, with HSE06 for the band edges that are marked so", "program": "dft", "known_error": "In our tests on ten faces, ionisation energies were on average 0.4 eV off in HSE06 and 0.8 in r²SCAN, and up to 1.1 and 1.7 too low (MgO), and seven faces' affinities 0.3 and 0.4 eV off on average, and up to 0.9 and 1.2; the surface energy is untested."}, "notes": ["The band edges are the crystal's own, and leave out the face's states in the gap.", "The cut breaks 11.3 Cs–O (3.22 to 3.36 Å) and 3.8 La–O (2.51 Å) bonds per nm², for the two new faces together.", "The slab is bare and stoichiometric. A learned potential (PET-OMat) chose its cut and starting positions, from which r²SCAN relaxed it, with its middle held. A reconstruction may have been missed.", "The remaining notes are on the crystal's structure and ground state.", "The gap in r²SCAN is typically 20 to 30% too narrow, by our tests."], "values": {"surface_energy_J_per_m2": 0.27, "ionisation_energy_eV": 7.88, "electron_affinity_eV": 2.6, "ionisation_energy_hse06_eV": 8.76, "electron_affinity_hse06_eV": 1.14, "gap_at_face_eV": 4.96, "filled_surface_states_above_valence_top_eV": 0.32, "tensile_surface_stress_averaged_over_directions_N_per_m": 0.6, "outer_atoms_move_out_from_slab_middle_A": {"O": {"least": -0.13, "greatest": 0.11}}}, "structure": {"cell": {"a": 7.975, "b": 5.522, "c": 18.755, "beta": 113.56}, "sites": [["Cs", "4e", 0.0221, 0.2309, 0.3849], ["La", "4e", 0.4944, 0.687, 0.3632], ["S", "4e", 0.2965, 0.2336, 0.2535], ["S", "4e", 0.3483, 0.7566, 0.5213], ["O", "4e", 0.215, 0.0552, 0.7766], ["O", "4e", 0.2222, 0.2113, 0.1679], ["O", "4e", 0.2394, 0.5625, 0.5374], ["O", "4e", 0.264, 0.0095, 0.2886], ["O", "4e", 0.3, 0.7208, 0.9369], ["O", "4e", 0.3112, 0.5083, 0.0506], ["O", "4e", 0.457, 0.1882, 0.9369], ["O", "4e", 0.4981, 0.2185, 0.7809]], "relaxed_in": "r²SCAN", "starting_structure": "a measured one from the Crystallography Open Database", "slab": {"atoms": 144, "thickness_A": 21.5, "surface_cell": {"a": 5.52, "b": 19.16, "gamma": 90.0}}}, "ground_state": {"method": "r²SCAN", "program": "dft", "energy_above_hull_meV_per_atom": 0, "magnetic_order": "none"}, "notes_on_the_results": {"notes": ["Another cut of this face gives 0.3 J/m²."]}, "run_times": {"this_property": ["The learned potential PET-OMat, first guess at the structure, which DFT may not use (48 atoms): 11 s on 4 vCPUs (AMD EPYC).", "The learned potential PET-OMat, screening and relaxations of candidate slabs, 4 runs: from 3.8 min (at most 128 atoms, 1 face) to 21 min (at most 200 atoms, 5 faces) on 16 vCPUs, summing to 38 min.", "r²SCAN relaxation in a fixed cell, 10 runs (3 k-points, cell with vacuum): from 59 s (96 atoms, 8 steps) to 2.2 min (144 atoms, 7 steps) on 16 vCPUs (Intel Xeon), summing to 16 min.", "r²SCAN single point, 18 runs: from 16 s (96 atoms, 3 k-points, cell with vacuum) to 4.0 min (144 atoms, 8 k-points, cell with vacuum) on 16 vCPUs, summing to 25 min.", "r²SCAN single point with band energies, 6 runs: from 12 s (48 atoms, 12 k-points, bands at 1 k-point) to 13 min (144 atoms, 8 k-points, bands at 18 k-points, cell with vacuum) on 16 vCPUs (Intel Xeon), summing to 35 min.", "r²SCAN single point with band energies (48 atoms, 8 k-points, bands at 1 k-point): 22 s on 4 vCPUs (Intel Xeon).", "HSE06 single point with band energies (48 atoms, 8 k-points, bands at 5 k-points): 76 s on 32 vCPUs (Intel Xeon).", "HSE06 single point, 5 runs (96 atoms, 3 k-points, cell with vacuum): 73 s to 7.3 min each on 16 vCPUs, summing to 23 min.", "Together these used 37 vCPU-hours.", "These runs were for 5 cuts of its faces together."]}}